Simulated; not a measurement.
{"film": "amorphous ZrSiO₄", "guest": "Be", "charge": "+2", "method": "Plane-wave PAW DFT in our DFT code, at Γ, in fixed periodic cells with one added atom of the guest. Many starts were proposed by a learned potential, and r²SCAN found every structure here, with a cutoff of 330 eV, coarse grids and a held total spin. Energies are single points at those structures, with a free spin and the program's search for lower electronic states, in r²SCAN, r²SCAN+rVV10 and PBEsol at 570 eV, and in HSE06 and DD-PBE0 at 510 eV. (The cutoffs are smooth, and the program's warnings quote their upper ends, 10% higher.) Another method may prefer another site, spin or path than r²SCAN's. DD-PBE0 is PBE0 with 1/ε∞ of exact exchange, here 0.3. A full shell with a wide gap was tested for a magnetic state only in r²SCAN. There is no spin–orbit coupling, and no thermal or zero-point term. A cell's highest filled and lowest empty Kohn–Sham levels are given where they lie at the guest, shifted for its images, which can put them outside the gap.", "cells": "The film is modelled by 6 periodic cells, with no surface, which were chosen from 8 for a low energy, a wide gap and few dangling bonds. First the learned potential PET-MAD-S 1.6 quenched them from the melt at a median rate of about 70 K/ps, with springs to keep hot anions from pairing. r²SCAN, in an earlier build of our DFT code, then aged each by keeping whichever of over 100 local disturbances lowered it, and r²SCAN+rVV10 relaxed it to zero stress. This record uses 2 of them.", "check_against_measurements": "This film and charge haven't been checked. In the method's main check, which it missed, singly charged ions' barriers in SiO₂ and As₂Se₃ were about a quarter too low. Six looser comparisons were from 56% too low to 31% too high, and four disputed or doubtful measurements were missed by factors of 2 to 9.", "known_errors": "Cells' barriers scatter by a median 21% of their mean. A missed chain leaves a barrier too high, and a missed site too low. Searched twice as hard from another seed, 11 barriers under 2.8 eV moved by a mean of 7% (37% at worst). Higher ones are usually too high: 11 moved by a mean of 12% (39% at worst), mostly downwards. The RPA, at r²SCAN's structures, differed from 113 full shells' barriers by a mean of 4%, and VASP's r²SCAN from 14 barriers by 1%. In cells four times as large, 9 barriers at charge +1 moved by a mean of 1.4%, and 3 other saddles weren't found again. Real films have rarer and deeper traps, and other defects, than a few small cells do.", "film_alone": {"atoms_in_a_cell": {"O": 72, "Si": 18, "Zr": 18}, "density_g_per_cm3": 3.84, "r²SCAN_permittivity_at_Γ_as_a_median_of_three_cells": {"static": 10.43, "optical": 3.29}, "gap_at_Γ_eV": {"r²SCAN": 4.34, "r²SCAN+rVV10": 4.32, "PBEsol": 3.81, "HSE06": 5.51, "DD-PBE0": 6.78}}, "definitions": "A cell's barrier is the highest top on the lowest chain of hops found that takes the guest from its lowest site to a site at least 10 Å away, and counts from the lowest site. The search, in r²SCAN, pulled the guest from the low sites in many directions, ran elastic bands between some of them, converged the saddles that mattered, and relaxed to both sides of each. The other methods were run only at the first site and r²SCAN's one or two highest tops, so they can miss their own highest. It's that atom's own barrier, with no field and no other defect. The charge is the whole cell's, and the barrier has no correction for its images. The film's strain energy is that of its atoms as they stand, with the guest taken away, over the untouched film. Its lasting change compares the last site with the first, each emptied and relaxed. Two of the film's atoms count as bonded up to 0.33 Å over their covalent radii's sum, unless both are Si, Ge, B or P and they share two or more N, O or C neighbours. A bond is listed as broken or made only if their distance also changes by over 0.5 Å, and a metal's contacts with metals, Si or Ge aren't listed.", "this_charge's_mean_energy_over_the_stablest_at_mid-gap_eV": {"r²SCAN": 0.0, "HSE06": 0.0}, "mean_barrier_eV": {"r²SCAN": 1.89, "r²SCAN+rVV10": 1.87, "PBEsol": 1.77, "HSE06": 2.03, "DD-PBE0": 2.09}, "methods_spread_percent_of_r²SCAN's": 17, "methods_agree_on_the_cells'_order": true, "rates": {"about": "log₁₀ of the rate a second of such a move, from each method's mean barrier, with an assumed prefactor of 10¹³ a second, no field, and the film and the charge unchanged. An error of 0.2 eV is 1.5 powers of ten at 400 °C.", "100 °C": {"r²SCAN": -12.5, "r²SCAN+rVV10": -12.3, "PBEsol": -10.9, "HSE06": -14.4, "DD-PBE0": -15.2, "r²SCAN's_slowest_and_fastest_cells": [-15.9, -9.0]}, "400 °C": {"r²SCAN": -1.2, "r²SCAN+rVV10": -1.0, "PBEsol": -0.3, "HSE06": -2.2, "DD-PBE0": -2.6, "r²SCAN's_slowest_and_fastest_cells": [-3.0, 0.8]}}, "by_cell": {"cell 1": {"search": "224 pulls and 12 bands met 97 sites and 25 converged saddles, in 7,636 force calls, of which the last 4,066 gained little or nothing.", "barrier_eV": {"r²SCAN": 1.63, "r²SCAN+rVV10": 1.64, "PBEsol": 1.45, "HSE06": 1.7, "DD-PBE0": 1.73}, "r²SCAN": {"lowest_site": {"film's_bonds_changed": {"broken": {"Zr–O": 1}}, "neighbours_Å": "O 1.56, O 1.59, O 1.59", "guest's_Bader_charge_e": 1.76, "cell's_moment_μB": 0, "film's_strain_energy_eV": 3.39, "atoms_within_3.6_Å_of_the_guest_xyz": "O -0.09 1.28 0.90; O -0.57 -1.45 0.27; O 1.04 0.49 -1.10; Si 0.48 0.36 -2.64; O -1.04 -0.12 -2.51; Zr 1.82 2.02 0.45; Si -0.14 -2.85 -0.51; O -2.84 0.29 0.51; O 1.19 -2.53 -1.36; Zr -2.01 2.02 1.61; Zr -2.40 -1.41 1.78; O -1.75 0.38 3.03; O 3.36 0.67 0.92; O -0.46 -2.20 2.78; O 1.83 -0.67 3.01"}, "highest_top": {"distance_from_the_lowest_site_Å": 8.5, "film's_bonds_changed_since_then": {"broken": {"Zr–O": 2}, "made": {"Zr–O": 4}}, "neighbours_Å": "O 1.61, O 1.68, O 1.69, O 2.18", "guest's_Bader_charge_e": 1.78, "cell's_moment_μB": 0, "film's_strain_energy_eV": 4.4, "atoms_within_3.6_Å_of_the_guest_xyz": "O -0.80 -1.34 0.40; O 1.17 -0.77 -0.91; O -0.52 1.28 -0.97; O -0.37 1.47 1.56; O -1.45 -0.90 -2.17; Zr -0.25 -2.44 -1.39; Si 2.57 0.05 -1.23; Si 0.52 1.91 -2.13; O 2.02 1.47 -1.82; O -2.89 1.28 0.47; Zr -1.36 2.88 0.26; O 3.17 0.38 0.23; Zr -2.88 0.37 -1.44; Zr -1.10 -2.42 2.10"}, "hops": [{"top_eV": 1.38, "top_is": "the highest point of a pull or a band, as no saddle converged", "neighbours_at_the_top_Å": "O 1.59, O 1.63, O 1.71, O 1.88", "next_site_eV": 0.75, "neighbours_there_Å": "O 1.52, O 1.52, O 1.60", "guest_moves_Å": 2.3, "film's_largest_move_Å": 0.7, "lesser_sites_passed": 4}, {"top_eV": 1.63, "neighbours_at_the_top_Å": "O 1.51, O 1.60, O 1.62", "next_site_eV": 0.89, "neighbours_there_Å": "O 1.56, O 1.62, O 1.74, O 1.77", "guest_moves_Å": 1.7, "film's_largest_move_Å": 0.9, "lesser_sites_passed": 1}, {"top_eV": 1.49, "neighbours_at_the_top_Å": "O 1.53, O 1.65, O 1.67, O 2.13, Zr 2.51", "next_site_eV": 0.19, "neighbours_there_Å": "O 1.49, O 1.50, O 1.52", "guest_moves_Å": 3.7, "film's_largest_move_Å": 1.0, "lesser_sites_passed": 3}, {"top_eV": 1.42, "neighbours_at_the_top_Å": "O 1.49, O 1.52", "next_site_eV": 0.97, "neighbours_there_Å": "O 1.57, O 1.58, O 1.74", "guest_moves_Å": 2.6, "film's_largest_move_Å": 0.8}, {"top_eV": 1.63, "neighbours_at_the_top_Å": "O 1.61, O 1.68, O 1.69, O 2.18", "next_site_eV": 0.78, "neighbours_there_Å": "O 1.61, O 1.69, O 1.70, O 1.72", "guest_moves_Å": 1.8, "film's_largest_move_Å": 0.5, "lesser_sites_passed": 2}, {"top_eV": 1.2, "neighbours_at_the_top_Å": "O 1.53, O 1.58, O 1.74, O 1.93", "next_site_eV": 1.11, "neighbours_there_Å": "O 1.54, O 1.56, O 1.62", "guest_moves_Å": 1.8, "film's_largest_move_Å": 0.4}], "film's_bonds_changed_at_the_end": {"broken": {"Zr–O": 1}, "made": {"Zr–O": 3}}, "lasting_change_in_the_film_eV": 0.0}}, "cell 2": {"search": "340 pulls and 14 bands met 147 sites and 39 converged saddles, in 11,014 force calls, of which the last 3,804 gained little or nothing.", "barrier_eV": {"r²SCAN": 2.14, "r²SCAN+rVV10": 2.1, "PBEsol": 2.09, "HSE06": 2.37, "DD-PBE0": 2.44}, "r²SCAN": {"lowest_site": {"film's_bonds_changed": "none", "neighbours_Å": "O 1.51, O 1.55, O 1.60", "guest's_Bader_charge_e": 1.76, "cell's_moment_μB": 0, "film's_strain_energy_eV": 2.98, "atoms_within_3.6_Å_of_the_guest_xyz": "O -0.58 -0.21 1.38; O 0.59 1.40 -0.29; O 0.59 -0.77 -1.28; O 2.19 -0.43 1.00; Zr 2.48 0.38 -1.00; Si -0.46 -1.07 -2.48; Si 0.61 2.64 0.73; Zr 0.87 0.00 2.87; O -1.61 -2.03 -1.90; O -0.89 2.96 1.26; O 1.38 2.24 2.09; O -1.06 0.24 -3.19; O -3.01 1.15 1.43; Zr -2.24 -0.44 2.70; Si -2.41 2.54 0.83"}, "highest_top": {"distance_from_the_lowest_site_Å": 3.8, "film's_bonds_changed_since_then": {"broken": {"Zr–O": 1}, "made": {"Zr–O": 1}}, "neighbours_Å": "O 1.52, O 1.53", "guest's_Bader_charge_e": 1.77, "cell's_moment_μB": 0, "film's_strain_energy_eV": 3.78, "atoms_within_3.6_Å_of_the_guest_xyz": "O -0.45 0.96 -1.09; O -0.95 -1.19 0.14; O 1.90 -1.16 -1.12; O 0.61 1.58 1.83; Zr -1.71 -0.50 -1.94; Si -2.18 -2.28 0.38; O 1.00 -1.69 2.72; O 1.16 3.18 -0.16; O -0.23 -1.62 -3.02; Zr -0.26 3.13 -1.48; O -2.55 0.56 2.33; Si 1.23 3.05 1.42"}, "hops": [{"top_eV": 1.97, "neighbours_at_the_top_Å": "O 1.45, O 1.53", "next_site_eV": 1.24, "neighbours_there_Å": "O 1.56, O 1.56, O 1.67", "guest_moves_Å": 3.7, "film's_largest_move_Å": 1.4, "lesser_sites_passed": 4}, {"top_eV": 2.07, "neighbours_at_the_top_Å": "O 1.49, O 1.53", "next_site_eV": 1.41, "neighbours_there_Å": "O 1.59, O 1.60, O 1.61", "guest_moves_Å": 1.3, "film's_largest_move_Å": 1.5}, {"top_eV": 2.14, "neighbours_at_the_top_Å": "O 1.52, O 1.53", "next_site_eV": 1.58, "neighbours_there_Å": "O 1.55, O 1.59, O 1.63", "guest_moves_Å": 2.1, "film's_largest_move_Å": 0.7, "lesser_sites_passed": 1}, {"top_eV": 2.11, "neighbours_at_the_top_Å": "O 1.59, O 1.67, O 1.71, O 2.02", "next_site_eV": 1.64, "neighbours_there_Å": "O 1.58, O 1.67, O 1.67, O 1.74", "guest_moves_Å": 2.0, "film's_largest_move_Å": 1.3, "lesser_sites_passed": 4}, {"top_eV": 2.09, "neighbours_at_the_top_Å": "O 1.64, O 1.68, O 1.73, O 2.02, O 2.08", "next_site_eV": 0.71, "neighbours_there_Å": "O 1.64, O 1.67, O 1.68, O 1.70", "guest_moves_Å": 3.4, "film's_largest_move_Å": 0.9, "lesser_sites_passed": 4}, {"top_eV": 1.53, "neighbours_at_the_top_Å": "O 1.58, O 1.61, O 1.61, O 2.16", "next_site_eV": 1.32, "neighbours_there_Å": "O 1.52, O 1.56, O 1.57", "guest_moves_Å": 2.6, "film's_largest_move_Å": 0.8, "lesser_sites_passed": 2}], "film's_bonds_changed_at_the_end": "none", "lasting_change_in_the_film_eV": 0.0}}}, "run_times": ["further relaxations at one charge, in r²SCAN at the searches' cutoff, in our DFT code, 2 runs (109 atoms): 85 to 94 s each on one H100.", "a stretch of the search for hops, in r²SCAN at the searches' cutoff, in our DFT code, 2 runs (109 atoms): 788 to 1,177 s each on one H100.", "bands that could complete a lower chain, in r²SCAN at the searches' cutoff, in our DFT code, 2 runs (109 atoms): 30 s each on one H100.", "single points in r²SCAN, with the search for lower states, in our DFT code, 6 runs (108 to 109 atoms): 265 to 863 s each on 8 vCPUs (AMD EPYC 9755).", "single points in r²SCAN, then r²SCAN+rVV10, then PBEsol, with the search for lower states, in our DFT code, 6 runs (109 atoms): 120 to 183 s each on 8 vCPUs (AMD EPYC 9755).", "single points in HSE06, then DD-PBE0, with the search for lower states, in our DFT code, 6 runs (109 atoms): 15 to 21 s each on one H100.", "relaxations of the film with the guest taken out, in r²SCAN at the searches' cutoff, in our DFT code, 2 runs (108 atoms): 327 to 498 s each on 4 vCPUs (AMD EPYC 9755)."]}